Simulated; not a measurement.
{"formula": "Ba2CaTeO6", "space_group": "Fm-3m", "property": "point defect", "of": {"defect": "Sb on Te's site"}, "method": {"name": "r²SCAN supercell at one k-point, searched from several starting structures in PBEsol, corrected for its size, and set against HSE06's band edges", "program": "VASP 6.6.1, with our DFT code for the band edges and the permittivity, and pydefect 0.10.1 for the correction", "known_error": "Twenty-four acceptors' levels were 0.26 eV from measured ones on average, and mostly too deep, and localised holes were up to 0.8 eV too deep; formation energies were 0.5 eV off for Schottky and Frenkel pairs, nearly all in halides, and a like calculation of neutral oxygen vacancies was 0.8 eV off."}, "notes": ["Charges from +1 to −1 were calculated, in a supercell of 60 atoms whose images lie 10.3 Å apart. There, at one mean-value k-point, away from Γ, VASP relaxed nine defect structures with PBEsol, and then, with r²SCAN, the best at each charge that the defect held. A relaxation stops, often at its first step in the second functional, once it is predicted to gain under 4 meV more in the first or 8 meV in the second, and that gain is counted. One that runs out of steps may have up to 50 meV left. The size correction (after Kumagai and Oba) uses a static permittivity of 17.1.", "This Sb has no valence electron left to give once the defect's charge is −1, so at +1 the further holes are on the host's atoms. Only the nearest neighbours are listed, so longer bonds may be left out. HSE06 often makes so wide a gap too narrow, by a few tenths of an eV or, in the widest, by over 2 eV, so levels may lie further from one edge or both than is given, and one just inside the true gap may be missed. The edges' error also passes into the formation energies of charged states, and of those with a shallow or localised carrier.", "The remaining notes are on the crystal's structure and ground state.", "The gap in r²SCAN is typically 20 to 30% too narrow, by our tests."], "caution": "Some of these results are doubtful; see the notes after them.", "structure": {"cell": {"a": 8.409}, "sites": [["Ba", "8c", 0.25, 0.25, 0.25], ["Ca", "4a", 0, 0, 0], ["Te", "4b", 0.5, 0.5, 0.5], ["O", "24e", 0.2705, 0, 0]], "relaxed_in": "r²SCAN", "starting_structure": "a calculated one from the Materials Project"}, "values": {"host_band_gap_eV": 5.22, "stable_charges": [1, 0, -1], "transition_levels": [{"charges": "+1/0", "above_valence_band_eV": null, "below_conduction_band_eV": null}, {"charges": "0/-1", "above_valence_band_eV": 1.09, "below_conduction_band_eV": 4.14, "kind": "hole localised at the defect"}], "formation_energy_with_fermi_level_at_valence_band_top_eV": {"+1": 0.43, "0": 0.45, "-1": 1.54}, "formation_energy_with_fermi_level_in_mid_gap_eV": -1.07, "growth_for_these_energies": {"favours_the_defect": "most", "chemical_potentials_from_elements_at_0_K_eV": {"Sb": -5.16, "Te": -5.52}, "in_equilibrium_with": ["O₂ gas at 1000 K and 1 bar", "solid BaO from the Materials Project", "solid CaO from the Materials Project", "solid Ba₃CaSb₂O₉ from the Materials Project"]}, "unpaired_electrons": {"+1": 0, "0": 1, "-1": 0}, "capture_of_a_carrier": {"charge_before": 0, "captures": "electron", "zero_phonon_line_eV": 4.14, "relaxation_energy_eV": 1.29, "mean_phonon_energy_meV": 51, "huang_rhys_factor": 25.5, "classical_barrier_to_nonradiative_capture_eV": 1.57, "emission_peak_if_radiative_eV": 2.85, "emission_width_at_300_K_eV": 0.69}}, "ground_state": {"method": "r²SCAN", "program": "our DFT code", "energy_above_hull_meV_per_atom": 0, "magnetic_order": "none"}, "notes_on_the_results": {"notes": ["Aligned by the mean electrostatic potential, HSE06's valence-band top lies 0.81 eV below r²SCAN's, and its conduction-band bottom 0.29 eV above r²SCAN's, whose gap is 4.13 eV with the supercell's settings. These values leave out spin–orbit coupling, which hardly changes the ground state's gap. Unless it is said below, a deep level stays put while those edges move, so its depth changes by that edge's shift.", "The level (+1/0) isn't settled, since if the localised hole comes out too deep, it comes out too near the valence band. The crossing (+1/−1) doesn't depend on that, and lies 0.55 eV above the valence-band top. At the level (0/−1) the hole is localised on a pair of O that were 2.80 Å apart. Its energy is taken from the orbital that it empties, in the distorted cell with that orbital filled, since r²SCAN would spread it out, and moves with the valence-band top from r²SCAN to HSE06.", "At a charge of −1, it has 6 O at 1.98 Å, where Te had 6 O at 1.93 Å. At a charge of +1, it has 6 O at 1.91 to 2.10 Å, where Te had 6 O at 1.93 Å, and 2 O atoms have moved 0.7 Å off their sites, and two O have formed a bond of 1.52 Å. At a charge of 0 the defect has the localised hole. It is shared by two O, which close from 2.80 to 2.42 Å and hold 44% of its orbital each.", "At a charge of 0 the defect can capture an electron from the conduction-band bottom, which frees 4.14 eV. The atoms then move, by 3.2 amu^½ Å in mass-weighted distance, and give 1.29 eV to phonons, so the emission peaks at 2.85 eV. Of that relaxation, 0.41 eV is the correction for the cell's size, mostly for the ions' polarisation beyond it. The motion and its forces are only those within the cell. By the forces that set off that motion, the phonons' mean energy is 51 meV, and so the Huang–Rhys factor is 26. That makes the band 0.60 eV wide at half its height in the cold, and 0.69 eV at 300 K. The two states' parabolas cross 1.6 eV up, which is the classical barrier to capture without light. Any error in HSE06's gap passes into these energies. Stiff modes rule the phonons' mean energy, so the Huang–Rhys factor is a lower bound. The electron is taken from its band's edge, though by this method it first traps itself in this crystal, by 0.78 eV, which would lower the zero-phonon line by as much. In our tests in GaN, this method's emission peaks were 0.15 to 0.9 eV too low.", "By this method a hole also traps itself in the perfect crystal, by 0.47 eV, so no more than the rest of its depth binds it to the defect.", "These numbers aren't settled, and are only for information. Counted from the valence-band top, the runs put the level (+1/0) at 0.02 eV.", "O₂ is taken as no richer than at 1000 K and 1 bar, and all else is at 0 K. With the Fermi level less than 3.68 eV below the conduction-band bottom its energy is below zero, so it would form until it had pushed the Fermi level back."]}, "run_times": {"this_property": ["Our DFT code, HSE06 single point with band energies (10 atoms, 4×4×4 k-mesh, bands at 1 k-point): 30 s on 16 vCPUs (AMD EPYC).", "Our DFT code, r²SCAN single point with band energies (10 atoms, 5×5×5 k-mesh, bands at 4 k-points): 4 s on 4 vCPUs (AMD EPYC).", "Our DFT code, r²SCAN DFPT Γ-point phonons, permittivity and Born charges with their ground state (10 atoms, 4×4×4 k-mesh, further k-points of its own for the field's response): 63 s on 4 vCPUs (Intel Xeon Platinum 8488C).", "pydefect, finite-size charge corrections, 14 runs: 2 to 3 s each on 4 vCPUs, summing to 29 s.", "Its runs, timed or not, include those on the perfect crystal, and any on an element, but not those behind its hull of competing phases."]}}